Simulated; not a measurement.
{"formula": "Mo5NiRh6", "space_group": "Immm", "property": "plasma frequency and Fermi velocity", "method": {"name": "r²SCAN", "program": "The DFT code and BoltzTraP2 26.3.1", "known_error": "In our tests on 28 metals, its plasma frequencies missed the measured ones by 13% in the median and were mostly too high, most of all in the magnets Fe and FeSn, at 1.7 and 2.6 times the measured."}, "notes": ["BoltzTraP2 interpolated the bands from 11197 irreducible k-points. The sums over the Fermi surface are at 300 K, without spin–orbit coupling. The plasma frequency is Drude's, unscreened. All electrons are taken to have one mean free path λ, which isn't calculated. Correlations that make electrons heavier are left out."], "values": {"plasma_frequency_eV": 3.85, "rms_fermi_velocity_1e5_m_per_s": 3.49, "resistivity_times_mean_free_path_1e-16_ohm_m2": 13.1, "lowest_plasma_frequency_eV": 3.07, "highest_plasma_frequency_eV": 4.56, "resistivity_times_mean_free_path_along_best_axis_1e-16_ohm_m2": 9.19, "resistivity_times_mean_free_path_along_worst_axis_1e-16_ohm_m2": 18.5}, "structure": {"cell": {"a": 3.841, "b": 7.681, "c": 11.491}, "sites": [["Mo", "2a", 0, 0, 0], ["Mo", "4i", 0, 0, 0.3338], ["Mo", "4j", 0.5, 0, 0.1651], ["Ni", "2d", 0.5, 0, 0.5], ["Rh", "4h", 0, 0.2437, 0.5], ["Rh", "8l", 0, 0.2528, 0.1664]], "relaxed_in": "r²SCAN", "starting_structure": "a calculated one from the Alexandria database"}, "ground_state": {"method": "r²SCAN", "program": "dft", "energy_above_hull_meV_per_atom": 53, "magnetic_order": "none"}, "notes_on_the_results": {"notes": ["The plasma frequency is 4.56 eV along a, 3.77 along c and 3.07 along b, with a root mean square of 3.85. On their own k-mesh, these sums have 0.66 states per eV and atom at the Fermi level.", "The resistivity times λ is 9.19 × 10⁻¹⁶ Ω m² along a, 15.3 along c and 18.5 along b, with a harmonic mean of 13.1."]}, "run_times": {"this_property": ["r²SCAN single point with band energies, 28 runs (12 atoms, 288 k-points): from 8 s (bands at 78 k-points) to 1.8 min (bands at 861 k-points) on 16 vCPUs, summing to 17 min.", "BoltzTraP2, band interpolation and Boltzmann transport, 4 runs (12 atoms, 9 bands): from 4 s (78 irreducible k-points) to 11 s (1,319 irreducible k-points) on 4 vCPUs (Intel Xeon), summing to 25 s.", "BoltzTraP2, band interpolation and Boltzmann transport, 2 runs (12 atoms, 9 bands): 42 s (3,789 irreducible k-points) and 7.3 min (11,197 irreducible k-points) on 32 vCPUs.", "Together these used 8.7 vCPU-hours."]}}